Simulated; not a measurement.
{"formula": "Ti4SnC2S", "space_group": "P-6m2", "property": "orbital make-up of the electronic states", "method": {"name": "r²SCAN, with Löwdin's projections of the states", "program": "our DFT code", "known_error": "In our tests on 61 crystals, our DFT code and VASP agreed within 0.05 eV on a centre and 1 point on a share nine times in ten, but another choice of orbitals often changes a share by 10 to 60% of itself, and typically moves a centre by 0.1 eV, or by 0.3 for an early metal's d and 0.7 for a metal's p."}, "notes": ["Our DFT code projects the states on free atoms' orbitals, made orthogonal by Löwdin's method, and our own script averages over energy, so counts and shares are approximate.", "A shell's centre is the mean energy of the middle 80% of its filled states, over all its element's atoms, and its marks are the means around their 10% and 90% points. Its count includes its share of the bonds, so a formally empty shell has one too.", "Energies are from the Fermi level, and states are counted down to −17 eV. A shell may have gaps between its marks, so its centre is a mean and needn't be a level. Weight in a distant band can pull a mark far out, and the centre too.", "Densities of states are of both spins, and are converged to about 5%, except beside narrow peaks and in dips. Those at the Fermi level are averaged over about 0.1 eV, so beside a steep edge they take in its tail.", "The rest of the states lies in shells that aren't named, such as most elements' outer s, or in no orbital, as between the atoms. Most metals' empty p shells aren't projected on, so their neighbours' counts and shares take in part of that weight.", "These states are calculated without spin–orbit coupling, which would split Sn 5p."], "values": {"filled_shells": {"Ti 3d": {"electrons_per_atom": 2.9, "centre_eV": -2.91, "lower_mark_eV": -7.5, "upper_mark_eV": -0.5}, "Sn 5s": {"electrons_per_atom": 1.5, "centre_eV": -7.85, "lower_mark_eV": -10.7, "upper_mark_eV": -3.4}, "Sn 5p": {"electrons_per_atom": 2.9, "centre_eV": -3.61, "lower_mark_eV": -8.3, "upper_mark_eV": -1.6}, "C 2p": {"electrons_per_atom": 3.4, "centre_eV": -3.72, "lower_mark_eV": -5.2, "upper_mark_eV": -2.8}, "S 3p": {"electrons_per_atom": 4.6, "centre_eV": -5.25, "lower_mark_eV": -7.1, "upper_mark_eV": -2.9}}, "states_at_the_fermi_level_per_eV_per_atom": 0.45, "mean_states_per_eV_per_atom_in_ranges_from_the_fermi_level": {"−1.5 to 0 eV": 0.34, "−0.3 to 0 eV": 0.31, "0 to 0.3 eV": 0.46, "0 to 1.5 eV": 0.63}, "shares_at_the_fermi_level_percent": {"Ti 3d": 84, "Sn 5p": 7, "C 2p": 3, "S 3p": 1, "Sn 5s": 1, "the rest": 4}, "states_at_the_fermi_level_per_eV_per_atom_of_its_element": {"Ti 3d": 0.75, "Sn 5s": 0.038, "Sn 5p": 0.26, "C 2p": 0.048, "S 3p": 0.04}}, "structure": {"cell": {"a": 3.179, "c": 12.49}, "sites": [["Ti", "2g", 0, 0, 0.3647], ["Ti", "2h", "1/3", "2/3", 0.1857], ["Sn", "1a", 0, 0, 0], ["C", "2i", "2/3", "1/3", 0.273], ["S", "1d", "1/3", "2/3", 0.5]], "relaxed_in": "r²SCAN", "starting_structure": "a calculated one from the Open Quantum Materials Database"}, "ground_state": {"method": "r²SCAN", "program": "our DFT code", "energy_above_hull_meV_per_atom": 0, "magnetic_order": "none"}, "notes_on_the_results": {"notes": ["Within 1.5 eV of the Fermi level the density of states, per eV and atom and averaged over about 0.1 eV, is highest (0.84) at the upper end of that range. Within 1.5 eV of the Fermi level it is lowest (0.21) at −0.30 eV."]}, "run_times": {"this_property": ["Our DFT code, r²SCAN single point with density of states (8 atoms, 507 k-points, 3,456-point k-mesh for the density of states): 43 s on 4 vCPUs (AMD EPYC)."]}}